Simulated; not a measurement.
{"formula": "Sr2Ga3Al5", "space_group": "P-4m2", "property": "electric field gradients and quadrupole couplings", "method": {"name": "r²SCAN", "program": "dft", "known_error": "In our tests on 74 crystals, 83 quadrupole couplings of various elements lay typically 10% from the measured ones, and within 25% four times in five, though small ones can be far off."}, "notes": ["The gradients are for atoms at rest. Vzz is the tensor's principal value of largest size. A coupling is the size of eQVzz/h, for the isotope's tabulated quadrupole moment Q (Stone, IAEA, INDC(NDS)-0833, 2021). A site's number counts its element's sites in the structure's order."], "caution": "Some of these results are doubtful; see the notes after them.", "values": {"sites": {"Sr": {"Vzz_1e21_V_per_m2": 1.92, "asymmetry": 0.28, "isotope": "87Sr", "quadrupole_coupling_size_MHz": 14.2, "highest_NQR_line_MHz": 2.34}, "Ga1": {"Vzz_1e21_V_per_m2": -4.96, "asymmetry": 0.0, "isotope": "69Ga", "quadrupole_coupling_size_MHz": 20.5, "highest_NQR_line_MHz": 10.2}, "Ga2": {"Vzz_1e21_V_per_m2": 3.2, "asymmetry": 0.0, "isotope": "69Ga", "quadrupole_coupling_size_MHz": 13.2, "highest_NQR_line_MHz": 6.62}, "Al1": {"Vzz_1e21_V_per_m2": -1.93, "asymmetry": 0.0, "Vzz_axis": "along c", "isotope": "27Al", "quadrupole_coupling_size_MHz": 6.85, "highest_NQR_line_MHz": 2.06}, "Al2": {"Vzz_1e21_V_per_m2": -1.91, "asymmetry": 0.0, "Vzz_axis": "along c", "isotope": "27Al", "quadrupole_coupling_size_MHz": 6.78, "highest_NQR_line_MHz": 2.03}, "Al3": {"Vzz_1e21_V_per_m2": -1.85, "asymmetry": 0.0, "Vzz_axis": "along c", "isotope": "27Al", "quadrupole_coupling_size_MHz": 6.55, "highest_NQR_line_MHz": 1.96}, "Al4": {"Vzz_1e21_V_per_m2": -0.4, "asymmetry": 0.2, "Vzz_axis": "along c (towards a neighbouring Ga)", "isotope": "27Al", "quadrupole_coupling_size_MHz": 1.42, "highest_NQR_line_MHz": 0.424}}}, "structure": {"cell": {"a": 4.419, "c": 11.007}, "sites": [["Sr", "2g", 0, 0.5, 0.2451], ["Ga", "1a", 0, 0, 0], ["Ga", "2g", 0, 0.5, 0.8691], ["Al", "1b", 0.5, 0.5, 0], ["Al", "1c", 0.5, 0.5, 0.5], ["Al", "1d", 0, 0, 0.5], ["Al", "2g", 0, 0.5, 0.6369]], "relaxed_in": "r²SCAN", "starting_structure": "a calculated one from the Alexandria database"}, "ground_state": {"method": "r²SCAN", "program": "dft", "energy_above_hull_meV_per_atom": 34, "magnetic_order": "none"}, "notes_on_the_results": {"notes": ["By Löwdin's projections, Al1's p orbital along the axis of Vzz holds 0.73 electrons, and the two across it 0.59 each on average; Al2's p orbital along the axis of Vzz holds 0.81 electrons, and the two across it 0.65 each on average; Al3's p orbital along the axis of Vzz holds 0.81 electrons, and the two across it 0.65 each on average. These counts move charge from anions to cations, so they compare only between sites with like neighbours, and to about 0.03 electron. In our tests an imbalance of under 0.2 electron followed the gradient poorly.", "At Sr, Ga1 and Ga2, a coarser mesh of k-points may change the gradient by up to a quarter, or by 0.04 × 10²¹ V/m² where it is small.", "The remaining notes are on the crystal's structure and ground state.", "Another structure of this formula, one from Alexandria in space group Ibam, lies 22 meV per atom below the crystal."]}, "run_times": {"this_property": ["r²SCAN single point with electric field gradients (10 atoms, 1,960 k-points): 14 s on 16 vCPUs (AMD EPYC).", "r²SCAN single point with electric field gradients (10 atoms, 800 k-points): 35 s on 4 vCPUs (Intel Xeon).", "r²SCAN single point (10 atoms, 384 k-points): 27 s on 4 vCPUs (Intel Xeon).", "Together these used 7.9 vCPU-minutes."]}}